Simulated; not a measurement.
{"formula": "FeNiRh2", "space_group": "I-4m2", "property": "magnetic ground state among collinear orders", "method": {"name": "r²SCAN", "program": "dft", "known_error": "On metals of V to Ni other than oxides and halides in our tests, it told rightly whether a magnet has a net moment or is an antiferromagnet in 82 of 96, made strong magnets' net moments 14% too large on average, and gave moments to 13 of 22 that have no magnetic order. Its competing phases and elements may have used any of our builds. Put on one zero, their energies agreed within 0.13 meV per atom in nine of ten, but about one magnetic run in fifty ended in another state."}, "notes": ["The moments are spins alone, and a site's is that within a sphere whose radius is about 0.4 of its atom's shortest bond.", "A label such as Rh1 counts that element's sites, in the structure's order.", "The polarisation is averaged over about 0.1 eV.", "Moments that are too large can reverse the polarisation's sign, as they do in iron.", "r²SCAN puts the magnetic metals Cr, Fe and Co too low in energy beside many of their compounds, so one that has been made can seem unstable, most of all where that element is among its competing phases.", "In our tests r²SCAN made most magnetic metals' net moments too large, a few by over half. A weak moment can be several times too large, and even a large one may not be real."], "caution": "Some of these results are doubtful; see the notes after them.", "values": {"magnetic_order": "ferromagnetic", "kind_of_order_is_decided_in_this_method": true, "net_moment_μB_per_formula_unit": 5.3, "magnetisation_T": 1.21, "site_moments_μB": {"Fe": 3.28, "Ni": 0.87, "Rh1": 0.74, "Rh2": 0.64}, "spin_polarisation_at_fermi_level_percent": 16, "list_of_orders": [{"order": "parallel spins", "energy_meV_per_magnetic_atom": 0}, {"order": "spins opposed in none of the Fe–Fe pairs at 3.70 Å and half at 4.56 Å", "energy_meV_per_magnetic_atom": 15.0}, {"order": "spins opposed in none of the Fe–Fe pairs at 3.70 Å and all at 4.56 Å", "energy_meV_per_magnetic_atom": 58}, {"order": "spins opposed in half of the Fe–Fe pairs at 3.70 Å and 1/4 at 4.56 Å", "energy_meV_per_magnetic_atom": 59}, {"order": "spins opposed in all of the Fe–Fe pairs at 3.70 Å and half at 4.56 Å", "energy_meV_per_magnetic_atom": 121}]}, "structure": {"cell": {"a": 3.697, "c": 7.481}, "sites": [["Fe", "2a", 0, 0, 0], ["Ni", "2c", 0, 0.5, 0.25], ["Rh", "2b", 0, 0, 0.5], ["Rh", "2d", 0, 0.5, 0.75]], "relaxed_in": "r²SCAN", "starting_structure": "a calculated one from the Alexandria database"}, "ground_state": {"method": "r²SCAN", "program": "dft", "energy_above_hull_meV_per_atom": 58}, "notes_on_the_results": {"notes": ["By their coarse meshes of k-points, the list's energies can be several meV off.", "This is the lowest state found from ten collinear starts. The list's distances and energies, per Fe or Ni atom, are from rougher runs with fewer k-points, on the structure relaxed from parallel spins. With the two compared states relaxed and with the full k-points, the best other state lies 12.2 meV per Fe or Ni atom higher. The best other state turns over less often than the simplest orders do, as with two layers up and two down, or unevenly, as with one spin in four. Against parallel spins, the lowest of the simplest lies at +55 meV per Fe or Ni atom with the full k-points. The list leaves out further states, from +82 up.", "The ground state leaves out spin–orbit coupling, which is strong on Rh, and can change or remove the moments, and with them the order and any gap."]}}